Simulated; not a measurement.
{"formula": "Mn3Br7Cl", "space_group": "P3m1", "property": "relaxed structure and formation energy", "method": {"name": "r²SCAN+U+rVV10 (U = 1.7 eV on Mn)", "program": "dft", "known_error": "On oxides and halides with a U in our tests, it missed measured formation enthalpies by 0.03 eV per atom and volumes by 2% on average. Its competing phases and elements may have used any of our builds. Put on one zero, their energies agreed within 0.13 meV per atom in nine of ten, but about one magnetic run in fifty ended in another state."}, "notes": ["A learned potential took the relaxation's first steps, and DFT finished it. No distortion of lower symmetry was looked for, except any that an order of spins or orbitals brings, so the crystal may be unstable against one.", "The hull is built from a list of measured and predicted phases of these elements, in the same method. Most of those were relaxed by a learned potential and then loosely by DFT, which in a few left the potential's cell as it was.", "The energies of the metals with a U, and of O₂, F₂ and Cl₂, each have a shift that is fitted to measured formation enthalpies.", "The states at the Fermi level are averaged over about 0.1 eV.", "A label such as Br1 counts that element's sites, in the structure's order.", "The formation energy is relative to Mn's fitted energy, solid Br₂ and Cl₂'s fitted energy.", "Our list of phases has no other structure of this formula, so none was compared.", "r²SCAN+U+rVV10 can choose the wrong magnetic order, or give one to a crystal that really has none."], "caution": "Some of these results are doubtful; see the notes after them.", "values": {"formation_energy_eV_per_atom": -1.01, "energy_above_hull_meV_per_atom": 71, "band_gap_eV": 0.0, "states_at_fermi_level_per_eV_per_atom": 0.63, "unenhanced_sommerfeld_coefficient_mJ_per_K2_per_mol_of_atoms": 1.48, "density_g_per_cm3": 4.33, "volume_Å3_per_atom": 26.47, "magnetic_order": "ferromagnetic", "kind_of_order_is_decided_in_this_method": true, "net_moment_μB_per_formula_unit": 13.0, "dimensions_of_bonding": 2, "is_polar": true, "nearest_neighbours_Å": {"Mn–Cl": 2.56, "Mn–Br": 2.57}, "neighbours": {"Mn": "1 Cl at 2.56 Å and 5 Br (4 at 2.57 and 1 at 2.69 Å) [MnClBr₅ octahedron]", "Br1": "3 Mn at 2.69 Å", "Br2": "2 Mn at 2.57 Å (92° apart)", "Br3": "2 Mn at 2.57 Å (93° apart)", "Cl": "3 Mn at 2.56 Å"}, "shortest_distances_of_other_pairs_Å": {"Mn–Mn": 3.68}, "lowest_mixture_of_other_formulas": [{"formula": "MnBr2", "space_group": "P-3m1", "share_of_atoms": 0.682, "formation_energy_eV_per_atom": -1.259, "structure_is_from": "the Materials Project"}, {"formula": "Br2", "share_of_atoms": 0.182}, {"formula": "MnCl2", "space_group": "R-3m", "share_of_atoms": 0.136, "formation_energy_eV_per_atom": -1.635, "structure_is_from": "the Materials Project"}], "energy_above_that_mixture_meV_per_atom": 71}, "structure": {"cell": {"a": 7.426, "c": 6.098}, "sites": [["Mn", "3d", 0.168, 0.832, 0], ["Br", "1a", 0, 0, 0.2621], ["Br", "3d", 0.4961, 0.5039, 0.2404], ["Br", "3d", 0.8359, 0.1641, 0.7654], ["Cl", "1b", "1/3", "2/3", 0.7659]], "relaxed_in": "r²SCAN+U+rVV10 (U = 1.7 eV on Mn)", "before_relaxation": {"source": "a calculated one from the Alexandria database", "space_group": "P3m1", "cell": {"a": 7.505, "c": 6.774}, "sites": [["Mn", "3d", 0.168, 0.832, 0], ["Br", "1a", 0, 0, 0.2437], ["Br", "3d", 0.4927, 0.5073, 0.2092], ["Br", "3d", 0.8407, 0.1593, 0.7939], ["Cl", "1b", "1/3", "2/3", 0.7853]]}}, "notes_on_the_results": {"notes": ["Through its 5 Br and 1 Cl, Mn shares edges with 4 Mn.", "The strongest bonds, judged by their lengths, form layers, and the shortest contact between those is Br–Br at 3.72 Å.", "Occupations of the d shells' natural orbitals, out of 1 for each spin, with U = 1.7 eV on Mn: Mn, majority 1.00 × 3, 0.99, 0.85 and minority 0.16, 0.13, 0.05, 0.03 × 2.", "The electrons with a U may settle in several states, and this is the lowest that a search found in this cell.", "The crystal comes out as a metal with its U, which suits insulators: a U favours moments, and an order of charges or orbitals that would open a gap can be missed."]}, "run_times": {"relaxation_and_ground_state": ["The learned potential PET-OMat, first guess at the structure, which DFT may not use (11 atoms): 8 s on 4 vCPUs (AMD EPYC).", "r²SCAN+U+rVV10 single point, 4 runs (11 atoms, spin-polarised): from 9 s (3×3×3 k-mesh, light settings) to 23 s (36 k-points) on 4 vCPUs (AMD EPYC), summing to 58 s.", "r²SCAN+U+rVV10 single point, 17 runs (spin-polarised, light settings): from 8 s (11 atoms, 144 k-points) to 88 s (22 atoms, 72 k-points) on 16 vCPUs, summing to 5.4 min.", "r²SCAN+U+rVV10 search for the lowest filling of the orbitals, 2 runs (11 atoms, 9 k-points, spin-polarised, light settings): 14 to 15 s each on 4 vCPUs (AMD EPYC).", "r²SCAN+U+rVV10 relaxation, 5 runs (spin-polarised): from 10 s (11 atoms, 150 k-points, 2 steps) to 36 s (22 atoms, 75 k-points, 6 steps) on 16 vCPUs, summing to 2.0 min.", "r²SCAN+U+rVV10 single point with band energies, 2 runs (11 atoms, 384 k-points, spin-polarised): 27 s (bands at 36 k-points) and 29 s (bands at 116 k-points) on 16 vCPUs (AMD EPYC).", "Together these used 2.3 vCPU-hours."]}}